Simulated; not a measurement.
{"step": "Mo(NH3)I4* → Mo(NH3)I3* + I*", "face": "β-Mo₂N(001)", "about": "Part of a network of reactions for the thermal atomic layer deposition of Mo2N on itself. The slab was cut from the crystal at rev-vdW-DF2's lattice (a = 4.244, c = 7.987 Å), and is 10.3 Å thick, with its lowest 67% of atoms held and Mo and N outermost. In rev-vdW-DF2 it had the lowest surface energy of 12 endings with the film's own formula, of 8 low-index faces that aren't polar, each in its smallest cell. In rev-vdW-DF2's tests of this slab with Cl, CO and an adatom, a finer k-mesh than the energies' moved an energy of adsorption by up to 0.03 eV (1.3%), a wider cell (where the site was the same) by 0.01 eV (0.4%), and more held layers by 0.01 eV (0.6%), where the percentages are of those energies' mean size. In rev-vdW-DF2 3.5% of the bulk crystal's phonon modes are imaginary, down to 125i cm⁻¹, so it may distort, though this slab didn't. By that functional's static energies this ending would take up more N wherever the film is stable, so a lone fragment here binds to a face that would probably be partly covered. Vibrations are taken on a rigid slab, so by the reduced mass the stretch of a bond to one of its N, other than H's, can be a quarter or more too low. The film is taken to be this form of the crystal, though it may grow in another, or be amorphous.", "method": "Plane-wave PAW DFT in our DFT code. rev-vdW-DF2 made the structures and vibrations, from starts that learned potentials proposed, and r²SCAN+rVV10, optB88-vdW and RPBE are single points on those structures. optB88-vdW is close kin to rev-vdW-DF2, so their agreement shows little, and RPBE has no dispersion, so it binds large fragments too weakly. A star marks what is adsorbed. Each fragment is alone in its cell on a clean face, where a film that grows is crowded and rough. Energies are electronic, with no zero-point energy unless they say so. The slab is Mo72N36, with its lowest 72 atoms held, in a cell of 1.08 nm² by 27.5 Å, with a dipole correction. Its k-mesh is 2×2 shifted for structures and 3×3 shifted for energies, which are extrapolated from a Gaussian smearing of 0.2 eV. Each energy had a search for lower electronic states. rev-vdW-DF2's also tested for a magnet, and the other methods have spin only where it found one. Wavenumbers are with the slab held still, so by the reduced mass the stretch of a bond to one of its atoms is too low, by up to about half where that atom is much the lighter. Reactants and products are each at their lowest found, and apart, from runs that aren't among those timed here. Atoms count as bonded within 1.22 times the sum of their covalent radii plus 0.1 Å, and hollows of different stacking aren't told apart.", "search": "The learned potential PET-MAD began 18 scans and 40 guesses with the bonds half made, and refined the lowest, which it also tried at 24 other places. Another learned potential climbed from 32 copies of the lowest tops. DFT tried 3 of the lowest paths, and a lower one may exist. Moves between sites and conformers are taken to be faster than the step. One calculator jumped between all these structures, which is the likely cause of any warning on its trajectory's energy.", "known_errors": ["Against 15 barriers of small molecules on Ru, Rh, Ir and NiAl, derived from measurements (three are those of functionals that match molecular beams, one of them RPBE), the mean absolute error was 0.41 eV (46% of the mean size) in rev-vdW-DF2, 0.50 (55%) in r²SCAN+rVV10, 0.35 (39%) in optB88-vdW and 0.16 (18%) in RPBE. On average rev-vdW-DF2 put the 7 from the gas 0.56 eV (77%) too low, the 5 splittings on the surface 0.29 eV (31%) too low and the 3 recombinations 0.28 eV (22%) too high. In rev-vdW-DF2, 29 differences between them of over 0.2 eV (0.87 on average) were 58% off, and 86% had the right sign. So rev-vdW-DF2 missed our pass mark (0.2 eV and 25%, with differences under 50% off and 85% right in sign). RPBE met it. Trends between faces are barely tested. No measured case had a halogen, a precursor or a large ligand, or was on Mo or a silicide.", "In all 26 whole reactions that were checked against tabulated enthalpies (of metal halides, carbonyls and RuO₄), all four methods put the way from the gaseous precursor to the film too far uphill, by a mean 1.6 to 1.9 eV a molecule (47% to 57% of the mean size). Their spread doesn't show this error, and how it's shared among the steps is unknown.", "A random 162 steps were searched again on PET-MAD alone, about three times as hard and from another seed. In rev-vdW-DF2 its top was over 0.1 eV lower (about 14% of a typical barrier) in 24, and that much higher in 11. Only 10 of the lower ones were converged saddles that lead to the products, and those were at most 0.5 eV lower.", "As a test of the program alone, VASP made r²SCAN+rVV10 single points on the same structures for 1099 steps of smaller fragments without spin. Its barriers differed from our DFT code's by a mean 0.004 eV (0.6% of their mean size), and by at most 0.03."], "outcome": "On the lowest proposed path DFT found no saddle, and its start relaxed straight to the products. The top is no stationary point: DFT relaxed it with its reacting coordinates held where PET-MAD's path was highest, and with springs on any other bond within the adsorbate that was about to part.", "rates": {"about": "By transition-state theory, at kT/h over the highest in free energy of the top and the two sides, with no tunnelling, diffusion or count of equivalent paths. Where two fragments meet, a constant is per site, and is to be multiplied by both coverages. The adsorbate's atoms vibrate harmonically on a rigid slab, with imaginary modes and those under 50 cm⁻¹ raised to that, which understates the entropy of what is loosely bound.", "°C": [200, 300, 400], "backward": {"rev-vdW-DF2_zero_point_change_to_the_top_eV": -0.02, "rev-vdW-DF2_prefactor_over_the_top_at_300_°C_per_s": "7.2e+12", "log10_rate_constant_per_s": {"rev-vdW-DF2": [11.8, 12.1, 12.2], "r²SCAN+rVV10": [9.8, 10.4, 10.8], "optB88-vdW": [11.7, 11.9, 12.1], "RPBE": [13.0, 13.1, 13.1], "range": [3.2, 2.7, 2.3], "range_without_RPBE": [2.0, 1.7, 1.4]}}}, "in_rev-vdW-DF2": {"apart": {"Mo(NH3)I3*": "Mo to 2 Mo; I to 2 Mo (×2); I to 1 Mo", "I*": "I to 4 Mo"}, "along_the_path": {"top": {"eV_against_the_top_on_the_structures_mesh": 0.0, "parting_Mo1–I5_Å": 3.31, "bonded": "Mo to 4 Mo; I to 1 Mo (×3); I to 3 Mo"}, "after": {"eV_against_the_top_on_the_structures_mesh": -1.15, "parting_Mo1–I5_Å": 4.17, "bonded": "Mo to 5 Mo; I to 1 Mo; I to 4 Mo (×3)"}}, "at_the_top": {"bonds_to_the_slab_Å": {"Mo1–Mo(s)": [2.5, 2.89, 2.91, 3.2], "I2–Mo(s)": [2.82], "I3–Mo(s)": [2.79], "I4–Mo(s)": [2.78], "I5–Mo(s)": [2.82, 3.05, 3.26]}, "own_bonds_Å": {"Mo1–I2": 2.94, "Mo1–I3": 2.92, "Mo1–I4": 2.92, "Mo1–I5": 3.31, "Mo1–N6": 2.37, "N6–H7": 1.02, "N6–H8": 1.03, "N6–H9": 1.02}, "bader_charge_e": -1.04, "bader_charges_e": {"Mo1": 0.64, "I2": -0.46, "I3": -0.43, "I4": -0.42, "I5": -0.44, "N6": -1.05, "H7": 0.37, "H8": 0.38, "H9": 0.37}, "work_function_eV": {"clean": 4.15, "with_it": 3.51}, "d_band_centre_of_the_bonded_atoms_when_clean_eV": -0.32, "largest_move_of_a_slab_atom_Å": 0.28, "wavenumbers_cm-1": "48i 30 34 41 51 53 62 66 79 103 105 115 115 121 132 150 164 207 292 567 590 1175 1578 1599 3320 3417 3440", "structure_Å": "Mo1 0.00 0.00 1.77; I2 -2.01 -1.98 2.59; I3 -2.01 2.02 2.40; I4 2.05 -1.99 2.38; I5 2.42 2.23 2.06; N6 0.26 0.22 4.11; H7 1.23 0.10 4.43; H8 -0.30 -0.53 4.54; H9 -0.09 1.11 4.48; Mo(s) -1.79 -1.75 -0.21; Mo(s) 1.11 1.12 -0.18; Mo(s) -1.79 1.13 -0.23; Mo(s) 1.08 -1.79 -0.22; Mo(s) 1.25 4.21 -0.26; Mo(s) 4.19 1.29 -0.25"}}, "notes": ["Mo(NH3)I4* has no energy, as it relaxed to Mo(NH3)I* + 3 I*.", "Past the top further bonds part, to give Mo(NH3)I* + 3 I*, so the path doesn't end at the equation's products, and any backward rate follows only from detailed balance."], "doubts": ["Some of these results are doubtful; see the notes after them."], "notes_on_the_results": {"doubts": ["Mo(NH3)I3* has a moment in r²SCAN+rVV10 that differs from rev-vdW-DF2's by over 2 μB, so that energy may include the slab's own magnetism."]}, "run_times": ["a search for a fragment's poses with the learned potential PET-MAD (117 atoms): 1,659 s on 16 vCPUs (Intel Xeon).", "a search for a step's saddles with the learned potential PET-MAD (117 atoms): 1,381 s on 16 vCPUs (AMD EPYC).", "rev-vdW-DF2 search for a saddle and its ends in our DFT code, with the learned potential PET-MAD choosing the steps, 2 runs (117 atoms): 553 to 2,556 s each on 16 vCPUs (AMD EPYC).", "rev-vdW-DF2 relaxation of a slab in our DFT code (108 atoms): 56 s on 16 vCPUs (AMD EPYC).", "rev-vdW-DF2 single point on a slab in our DFT code, with a search for lower electronic states, 3 runs (108 to 117 atoms): 31 to 1,487 s each on 16 vCPUs (AMD EPYC, Intel Xeon).", "r²SCAN+rVV10 single point on a slab in our DFT code, with a search for lower electronic states, 2 runs (108 to 117 atoms): 227 to 797 s each on 16 vCPUs (AMD EPYC, Intel Xeon).", "optB88-vdW single point on a slab in our DFT code, with a search for lower electronic states, 2 runs (108 to 117 atoms): 89 to 95 s each on 16 vCPUs (Intel Xeon).", "RPBE single point on a slab in our DFT code, with a search for lower electronic states, 2 runs (108 to 117 atoms): 85 to 122 s each on 16 vCPUs (AMD EPYC, Intel Xeon).", "searches for saddles and their ends with a learned potential, and not DFT (117 atoms): 27 s on one shared H100.", "rev-vdW-DF2 force constants of an adsorbate by finite differences in our DFT code, 2 runs (117 atoms): 641 to 1,038 s each on 16 vCPUs (AMD EPYC, Intel Xeon)."]}